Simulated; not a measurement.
{"material": "amorphous Al₈₇Si₁₃ oxide", "family": "amorphous high-κ oxides", "design": {"base": "Al", "second": "Si", "second_percent": 13, "third": null, "third_percent": 0, "fourth": null, "fourth_percent": 0, "nitrogen": 0}, "nominal_atomic_percent": {"Al": 33.92, "O": 61.01, "Si": 5.07}, "method": "One cell of this glass, which learned potentials quenched from the melt and DFT then relaxed. One cell's values scatter about the glass's. Springs kept the hot anions from pairing. So fast a quench leaves more disorder than a real glass has, and the composition may really crystallise or unmix. VASP then calculated the cells in r²SCAN+rVV10 at one k-point, without spin. A cell counts as relaxed if no force is over 0.15 eV/Å. A learned potential proposes how the ions follow a strain or a field, and directions in which it slides are pinned. That can leave one cell's modulus a fifth too high. The moduli are Voigt's averages, an upper bound. Neighbours are counted within 1.32 times the cation's usual distance to its three nearest anions, and their means are over the cations. The mean bond length averages each kind of bond's median. The formation energy is from the elements' crystals and molecules, whose runs had their own cutoff and k-meshes, with no correction. The electrons' responses are plain r²SCAN's. The spectrum is of independent electrons on a finer mesh, with the empty bands raised by HSE06's shift. Tauc's line is fitted where α is 30,000 to 200,000 per cm, and no gap is given where it ends well below the cells' lowest transitions. The index is at 633 nm, from ε∞ in a finite field, with that spectrum's dispersion.", "check_against_measurements": {"summary": "Against measurements on dense films and bulk glasses of oxides and oxynitrides, this method's mean error, and its root-mean-square error in a change, were: density 1% low and 5% (45 cases); Young's modulus 18% low and 21% (29 cases); index 1% high and 3% (34 cases); dielectric constant κ 3% low and 37% (76 cases); Tauc gap 13% low and 23% (31 cases, and 1 with no value). Over amorphous materials of all sorts, they were 1% high and 2% for 50 bond lengths, and 1% high and 13% for 53 coordination numbers. No formation energy or thermal conductivity was compared.", "properties": {"density": {"bar": "met", "least_change_taken_as_resolved": "12%"}, "Young's modulus": {"bar": "missed, with an error in a change of 21% (23% among films), against a bar of 11% and 64% for predicting no change", "least_change_taken_as_resolved": "26%"}, "refractive index": {"bar": "missed, with an error in a change of 4.1% among films, against a bar of 3.5% and 19% for predicting no change", "least_change_taken_as_resolved": "7%"}, "dielectric constant κ": {"bar": "missed, with an error in a change of 37% (45% among films), against a bar of 15% and 90% for predicting no change", "least_change_taken_as_resolved": "57%"}, "Tauc gap": {"bar": "missed, with an error in a change of 23%, against a bar of 9% and 39% for predicting no change", "least_change_taken_as_resolved": "26%"}, "mean bond length": {"bar": "missed, with an error in a change of 2.7% among films, against a bar of 2% and 22% for predicting no change", "least_change_taken_as_resolved": "4%"}, "mean coordination number": {"bar": "missed, with an error in a change of 13% (15% among films), against a bar of 10% and 69% for predicting no change", "least_change_taken_as_resolved": "17%"}}}, "atoms_in_the_cell": {"Al": 34, "O": 61, "Si": 5}, "density_g_per_cm3": 3.025, "youngs_modulus_gpa": 140.438, "mean_coordination": 4.564, "mean_bond_length_angstrom": 1.798, "formation_energy_ev_per_atom": -3.168, "static_dielectric_constant": 7.728, "refractive_index": 1.642, "tauc_gap_ev": 5.963, "bulk_modulus_gpa": 117.228, "shear_modulus_gpa": 54.001, "electronic_dielectric_constant": 2.66, "hse06_gap_between_levels_at_gamma_ev": 5.856, "failures": [], "structure_from_the_learned_potential": {"cubic_cell_side_angstrom": 10.385, "positions_angstrom": {"Al": [[2.89, 4.345, 10.082], [0.348, 8.236, 8.233], [4.983, 0.688, 6.618], [3.631, 6.727, 1.701], [9.472, 0.146, 10.023], [4.006, 0.499, 0.5], [1.539, 4.052, 2.381], [0.517, 5.077, 8.063], [8.014, 1.939, 5.396], [7.004, 6.879, 0.518], [1.41, 8.169, 2.697], [5.542, 8.356, 5.998], [8.046, 7.708, 5.068], [5.361, 2.597, 9.597], [3.443, 3.674, 4.787], [9.213, 1.876, 2.977], [2.102, 8.984, 10.143], [4.086, 9.637, 3.314], [4.389, 2.525, 2.154], [5.004, 8.55, 9.016], [5.989, 7.598, 2.933], [2.911, 6.777, 7.707], [6.969, 10.049, 10.214], [9.99, 3.548, 0.491], [0.491, 3.403, 5.221], [7.717, 10.062, 7.128], [1.116, 0.691, 3.295], [1.532, 1.866, 9.997], [8.817, 9.122, 2.458], [8.757, 5.943, 9.187], [6.659, 10.306, 4.094], [0.531, 6.007, 5.155], [5.478, 5.464, 8.591], [9.207, 6.352, 1.793]], "O": [[7.627, 5.226, 1.413], [3.934, 7.6, 6.099], [1.1, 4.612, 4.1], [2.139, 2.948, 5.913], [4.939, 9.89, 4.953], [2.19, 0.389, 0.217], [3.97, 7.653, 3.363], [4.177, 0.755, 2.294], [8.633, 2.895, 1.618], [9.909, 0.19, 2.739], [3.93, 2.381, 0.408], [0.084, 4.572, 6.459], [7.556, 1.392, 3.709], [7.012, 5.947, 9.216], [2.078, 8.096, 8.542], [6.32, 7.318, 4.666], [10.35, 4.951, 1.695], [8.11, 9.23, 4.134], [6.699, 0.681, 6.007], [0.048, 9.065, 6.759], [7.354, 3.281, 6.242], [2.233, 9.708, 3.1], [2.907, 5.172, 1.368], [9.35, 6.651, 4.853], [9.98, 6.655, 8.098], [5.36, 6.783, 1.413], [6.898, 3.211, 10.163], [1.481, 3.418, 0.477], [0.81, 1.169, 7.483], [5.639, 0.773, 10.126], [6.459, 8.408, 9.986], [4.818, 2.751, 5.428], [4.579, 4.317, 9.521], [4.49, 6.927, 8.563], [7.675, 7.552, 2.215], [0.257, 9.26, 9.697], [5.35, 9.474, 7.532], [8.318, 10.044, 0.938], [5.938, 3.276, 2.246], [3.908, 9.22, 10.169], [0.723, 2.334, 2.707], [9.456, 2.635, 4.619], [0.977, 0.62, 5.024], [5.832, 9.372, 2.74], [10.123, 7.889, 2.351], [2.268, 7.817, 1.178], [3.299, 0.761, 6.922], [8.863, 6.989, 0.155], [10.157, 1.752, 10.138], [1.96, 6.347, 6.255], [3.766, 5.358, 4.599], [5.438, 2.223, 7.801], [2.378, 2.656, 8.632], [8.994, 0.671, 6.315], [7.397, 8.409, 6.589], [5.409, 4.85, 6.992], [9.734, 4.447, 9.316], [1.692, 7.141, 4.088], [2.141, 5.367, 8.729], [3.114, 3.176, 3.136], [8.101, 10.367, 8.827]], "Si": [[3.125, 6.787, 4.902], [5.809, 3.357, 6.597], [2.251, 1.894, 7.202], [7.172, 3.662, 1.296], [0.167, 0.21, 6.32]]}}, "structure_relaxed_by_dft": {"cubic_cell_side_angstrom": 10.374, "positions_angstrom": {"Al": [[2.886, 4.344, 10.07], [0.348, 8.229, 8.216], [4.973, 0.687, 6.603], [3.623, 6.718, 1.705], [9.463, 0.153, 10.011], [4.002, 0.495, 0.509], [1.537, 4.051, 2.372], [0.52, 5.067, 8.05], [8.004, 1.936, 5.383], [7.0, 6.874, 0.518], [1.402, 8.16, 2.694], [5.536, 8.349, 6.001], [8.035, 7.691, 5.069], [5.354, 2.591, 9.59], [3.442, 3.663, 4.78], [9.204, 1.875, 2.97], [2.095, 8.976, 10.133], [4.076, 9.624, 3.319], [4.384, 2.523, 2.156], [5.001, 8.542, 9.009], [5.979, 7.585, 2.932], [2.912, 6.774, 7.695], [6.964, 10.044, 10.21], [9.981, 3.544, 0.49], [0.495, 3.39, 5.211], [7.71, 10.058, 7.123], [1.123, 0.699, 3.281], [1.535, 1.868, 10.0], [8.807, 9.11, 2.456], [8.747, 5.936, 9.162], [6.649, 10.293, 4.088], [0.527, 5.988, 5.146], [5.466, 5.458, 8.58], [9.202, 6.345, 1.784]], "O": [[7.619, 5.225, 1.41], [3.929, 7.588, 6.1], [1.104, 4.6, 4.092], [2.149, 2.95, 5.909], [4.922, 9.879, 4.956], [2.181, 0.387, 0.239], [3.968, 7.64, 3.363], [4.169, 0.755, 2.305], [8.624, 2.891, 1.616], [9.901, 0.185, 2.745], [3.925, 2.373, 0.414], [0.093, 4.559, 6.448], [7.547, 1.386, 3.695], [7.0, 5.946, 9.196], [2.079, 8.092, 8.531], [6.307, 7.316, 4.665], [10.336, 4.945, 1.693], [8.097, 9.213, 4.131], [6.69, 0.675, 5.991], [0.073, 9.058, 6.736], [7.339, 3.281, 6.224], [2.23, 9.692, 3.111], [2.9, 5.166, 1.376], [9.337, 6.635, 4.842], [9.975, 6.648, 8.081], [5.352, 6.773, 1.41], [6.891, 3.205, 10.148], [1.483, 3.422, 0.474], [0.802, 1.187, 7.473], [5.632, 0.772, 10.119], [6.453, 8.403, 9.984], [4.808, 2.719, 5.42], [4.575, 4.313, 9.519], [4.486, 6.923, 8.559], [7.663, 7.551, 2.206], [0.257, 9.255, 9.679], [5.348, 9.467, 7.531], [8.313, 10.038, 0.94], [5.932, 3.274, 2.248], [3.901, 9.213, 10.156], [0.718, 2.332, 2.684], [9.444, 2.636, 4.608], [0.988, 0.651, 5.015], [5.818, 9.358, 2.741], [10.111, 7.879, 2.337], [2.268, 7.812, 1.178], [3.291, 0.747, 6.925], [8.856, 6.977, 0.146], [10.15, 1.755, 10.133], [1.956, 6.34, 6.245], [3.769, 5.343, 4.599], [5.425, 2.215, 7.795], [2.386, 2.655, 8.633], [8.985, 0.675, 6.305], [7.392, 8.404, 6.586], [5.374, 4.835, 6.986], [9.725, 4.443, 9.304], [1.688, 7.124, 4.076], [2.145, 5.364, 8.717], [3.104, 3.164, 3.133], [8.093, 10.362, 8.82]], "Si": [[3.121, 6.775, 4.895], [5.795, 3.347, 6.587], [2.255, 1.897, 7.201], [7.167, 3.66, 1.294], [0.173, 0.221, 6.305]]}}, "run_times": ["melt and quench on the learned potential PET-MAD-S 1.6, 6 runs (100 atoms): 3,841 to 6,827 s each on 4 vCPUs (AMD EPYC, Intel Xeon).", "r²SCAN+rVV10 relaxation in VASP, 6 runs (100 atoms): 199 to 306 s each on 16 vCPUs (AMD EPYC, Intel Xeon).", "r²SCAN response to a field in VASP, 4 runs (100 atoms): 423 to 1,139 s each on 16 vCPUs (AMD EPYC, Intel Xeon).", "r²SCAN+rVV10 force constants in VASP, 4 runs (100 atoms): 353 to 454 s each on 16 vCPUs (AMD EPYC, Intel Xeon).", "r²SCAN+rVV10 elastic constants in VASP, 6 runs (100 atoms): 523 to 879 s each on 16 vCPUs (AMD EPYC, Intel Xeon).", "HSE06 levels in VASP, 4 runs (100 atoms): 69 to 143 s each on 16 vCPUs (AMD EPYC, Intel Xeon).", "r²SCAN optical spectrum in VASP, 4 runs (100 atoms): 275 to 528 s each on 16 vCPUs (AMD EPYC, Intel Xeon)."]}